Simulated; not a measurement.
{"formula": "Ta3Sb(PO4)6", "space_group": "R3", "property": "large polarons", "method": {"name": "r²SCAN, by Fröhlich's model and Feynman's solution of it, from the band masses, the Born charges and the vibrations at Γ", "program": "dft", "known_error": "In our tests on six simple semiconductors and halides, the electrons' coupling lay within 20% of the value that follows from measurements in five (listed by Devreese, arXiv:cond-mat/0004497) and was half of it in CuCl (whose measured phonon we took from memory), and holes, edges of d or f bands and compounds of Pb, Bi or Po weren't tested."}, "notes": ["Spin–orbit coupling is left out. Where an edge is made of the levels of Ta or Sb, other than s levels, it can change that carrier's mass severalfold, and the other values change with the mass.", "Masses are in electron masses, at the polar phonons' energy from each band edge, and α is the Fröhlich coupling. The model leaves out short-range forces, which can trap a carrier whatever its α.", "Here k is in the reciprocal vectors of the cell that is given.", "The remaining notes are on the crystal's structure and ground state.", "The gap in r²SCAN is typically 20 to 30% too narrow, by our tests."], "structure": {"cell": {"a": 8.726, "c": 22.379}, "sites": [["Ta", "3a", 0, 0, 0], ["Ta", "3a", 0, 0, 0.2175], ["Ta", "3a", 0, 0, 0.4986], ["Sb", "3a", 0, 0, 0.7191], ["P", "9b", 0.0006, 0.7153, 0.6074], ["P", "9b", 0.0235, 0.2802, 0.1077], ["O", "9b", 0.0204, 0.8249, 0.5507], ["O", "9b", 0.0458, 0.1951, 0.1646], ["O", "9b", 0.0753, 0.2074, 0.0529], ["O", "9b", 0.075, 0.494, 0.4365], ["O", "9b", 0.1501, 0.6848, 0.9294], ["O", "9b", 0.164, 0.4785, 0.1138], ["O", "9b", 0.1738, 0.7316, 0.3259], ["O", "9b", 0.1825, 0.729, 0.619]], "relaxed_in": "r²SCAN", "starting_structure": "a calculated one from the Materials Project"}, "values": {"electron_frohlich_coupling": 6.67, "electron_polaron_binding_meV": null, "electron_polaron_mass_m_e": null, "hole_frohlich_coupling": null, "hole_polaron_binding_meV": null, "hole_polaron_mass_m_e": null, "mean_longitudinal_polar_phonon_meV": 75}, "ground_state": {"method": "r²SCAN", "program": "dft", "energy_above_hull_meV_per_atom": 0, "magnetic_order": "none"}, "notes_on_the_results": {"notes": ["ε∞ is 3.23 and ε₀ is 11.8, and 1/ε∞ − 1/ε₀, as a mean over directions, is 0.225. The longitudinal polar modes that screen most lie between 34 and 152 meV. One mean stands for them only roughly.", "Electrons, at the zone-boundary point k = (0, 0, 1.5): the conductivity mass is 6.8, and α uses ⟨√m⟩² = 4.3. Summed over the polar modes, α is 6.67, and with a mean phonon of 75 meV the length √(ħ/2mω) is 3.4 Å. The polaron is bound by 571 meV, and its mass is 89. With the band's anisotropy, the coupling adds to the polaron's mass, to first order, as α = 7.33 would in a round band. By direction and band, the masses run from about 2.9 to 9.6 or more, so one mass stands for them only roughly. The polaron's binding and mass count as no value, since so strongly coupled a carrier may well trap itself and hop, which a large polaron's model doesn't describe. Many carriers would lie further from the edge than the band was followed, so the conductivity mass and the polaron's mass are rough.", "Holes, at the zone-boundary point k = (0, 0, 1.5): the conductivity mass is 13, and α uses ⟨√m⟩² = 9.4. Summed over the polar modes, α is 9.81, and with a mean phonon of 75 meV the length √(ħ/2mω) is 2.3 Å. The polaron is bound by 982 meV, and its mass is 1700. With the band's anisotropy, the coupling adds to the polaron's mass, to first order, as α = 11.37 would in a round band. By direction and band, the masses run from about 3.9 to 25 or more, so one mass stands for them only roughly. The polaron's binding and mass are unsure, since so strongly coupled a carrier may well trap itself and hop, which a large polaron's model doesn't describe. Many carriers would lie further from the edge than the band was followed, so the conductivity mass and the polaron's mass are rough. None of these numbers for the holes counts as a value, since in r²SCAN another valley at a point near k = (0.5, 0, 0.5), or a flat stretch of the band, lies within 0.05 eV of their edge, and the model leaves that out.", "Each band within 0.12 eV of an edge is calculated out to 0.4 Å⁻¹ from it, and interpolated smoothly between the calculated directions. The conductivity mass is from the carriers' mean squared speed in those bands, by Boltzmann's weights. Their kT is set to two fifths of the phonons' energy, so that a parabolic band's current would be carried at that energy.", "For the coupling and the range of masses, a band is taken as a parabola in each direction, which understates α and the polaron's mass where it flattens further out. Where it doesn't reach the phonons' energy, the parabola is fitted where it comes nearest to that, and is rough. In the coupling, a split-off band counts by its Boltzmann factor at 300 K, or is left out if it's over 0.04 eV away and flat in some direction. A polaron's mass is the conductivity mass times the factor that Feynman's whole solution gives for the ellipsoid that best fits its band."]}, "run_times": {"this_property": ["r²SCAN DFPT Γ-point phonons, permittivity and Born charges with their ground state (34 atoms, 3×3×3 k-mesh, further k-points of its own for the field's response): 2.8 min on 16 vCPUs (Intel Xeon).", "r²SCAN single point with band energies, 3 runs (34 atoms, 25 k-points): from 30 s (bands at 22 k-points) to 53 s (bands at 77 k-points) on 16 vCPUs (Intel Xeon), summing to 1.9 min.", "Together these used 74 vCPU-minutes."]}}